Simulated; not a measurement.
{"step": "CH3NH2* → CH3* + NH2*", "face": "Pt(111)", "about": "Part of a network of reactions for the thermal atomic layer deposition of Pt on itself. The slab was cut from the crystal at rev-vdW-DF2's lattice (a = 3.954 Å), and is 6.8 Å thick, with its lowest 50% of atoms held. In rev-vdW-DF2's tests of this slab with Cl, CO and an adatom, a finer k-mesh than the energies' moved an energy of adsorption by up to 0.02 eV (1.5%), a wider cell (where the site was the same) by 0.03 eV (1.7%), and more held layers by 0.04 eV (2.7%), where the percentages are of those energies' mean size.", "method": "Plane-wave PAW DFT in our DFT code. rev-vdW-DF2 made the structures and vibrations, from starts that learned potentials proposed, and r²SCAN+rVV10, optB88-vdW and RPBE are single points on those structures. optB88-vdW is close kin to rev-vdW-DF2, so their agreement shows little, and RPBE has no dispersion, so it binds large fragments too weakly. A star marks what is adsorbed. Each fragment is alone in its cell on a clean face, where a film that grows is crowded and rough. Energies are electronic, with no zero-point energy unless they say so. The slab is Pt76, with its lowest 38 atoms held, in a cell of 1.29 nm² by 25 Å, with a dipole correction. Its k-mesh is 2×2 shifted for structures and 3×3 shifted for energies, which are extrapolated from a Gaussian smearing of 0.2 eV. Each energy had a search for lower electronic states. rev-vdW-DF2's also tested for a magnet, and the other methods have spin only where it found one. Wavenumbers are with the slab held still, so by the reduced mass the stretch of a bond to one of its atoms is too low, by up to about half where that atom is much the lighter. Reactants and products are each at their lowest found, and apart, from runs that aren't among those timed here. Free molecules and solids were relaxed in rev-vdW-DF2 too, in cells and meshes of their own, and each method has one cutoff for them and the slab. Atoms count as bonded within 1.22 times the sum of their covalent radii plus 0.1 Å, and hollows of different stacking aren't told apart.", "search": "The learned potential PET-MAD began 18 scans and 40 guesses with the bonds half made, and refined the lowest, which it also tried at 24 other places. Another learned potential climbed from 32 copies of the lowest tops. DFT tried 2 of the lowest paths, and a lower one may exist. Moves between sites and conformers are taken to be faster than the step. One calculator jumped between all these structures, which is the likely cause of any warning on its trajectory's energy.", "known_errors": ["Against 15 barriers of small molecules on Ru, Rh, Ir and NiAl, derived from measurements (three are those of functionals that match molecular beams, one of them RPBE), the mean absolute error was 0.41 eV (46% of the mean size) in rev-vdW-DF2, 0.50 (55%) in r²SCAN+rVV10, 0.35 (39%) in optB88-vdW and 0.16 (18%) in RPBE. On average rev-vdW-DF2 put the 7 from the gas 0.56 eV (77%) too low, the 5 splittings on the surface 0.29 eV (31%) too low and the 3 recombinations 0.28 eV (22%) too high. In rev-vdW-DF2, 29 differences between them of over 0.2 eV (0.87 on average) were 58% off, and 86% had the right sign. So rev-vdW-DF2 missed our pass mark (0.2 eV and 25%, with differences under 50% off and 85% right in sign). RPBE met it. Trends between faces are barely tested. No measured case had a halogen, a precursor or a large ligand, or was on Mo or a silicide.", "A random 162 steps were searched again on PET-MAD alone, about three times as hard and from another seed. In rev-vdW-DF2 its top was over 0.1 eV lower (about 14% of a typical barrier) in 24, and that much higher in 11. Only 10 of the lower ones were converged saddles that lead to the products, and those were at most 0.5 eV lower.", "As a test of the program alone, VASP made r²SCAN+rVV10 single points on the same structures for 1099 steps of smaller fragments without spin. Its barriers differed from our DFT code's by a mean 0.004 eV (0.6% of their mean size), and by at most 0.03."], "outcome": "The top is a saddle that was converged on DFT's forces, with a negative curvature along its mode. DFT relaxations from its two sides gave the structures before and after it. Those could stop at 0.05 eV/Å, so either may be a shelf and no true minimum.", "top_above_the_reactants_eV": {"rev-vdW-DF2": 2.28, "r²SCAN+rVV10": 2.34, "optB88-vdW": 2.32, "RPBE": 2.44, "range": "0.16 eV, 7% of their mean size (0.06 eV without RPBE)"}, "top_above_the_free_molecule_eV": {"rev-vdW-DF2": 0.84, "r²SCAN+rVV10": 0.7, "optB88-vdW": 0.89, "RPBE": 1.78, "range": "1.08 eV, 103% of their mean size (0.19 eV without RPBE)", "signs": "agree"}, "reaction_energy_eV": {"rev-vdW-DF2": 0.41, "r²SCAN+rVV10": 0.28, "optB88-vdW": 0.43, "RPBE": 0.55, "range": "0.27 eV, 65% of their mean size (0.15 eV without RPBE)", "signs": "agree"}, "rates": {"about": "By transition-state theory, at kT/h over the highest in free energy of the top and the two sides, with no tunnelling, diffusion or count of equivalent paths. Where two fragments meet, a constant is per site, and is to be multiplied by both coverages. The adsorbate's atoms vibrate harmonically on a rigid slab, with imaginary modes and those under 50 cm⁻¹ raised to that, which understates the entropy of what is loosely bound.", "°C": [200, 300, 400], "forward": {"rev-vdW-DF2_zero_point_change_to_the_top_eV": -0.22, "rev-vdW-DF2_prefactor_over_the_top_at_300_°C_per_s": "2.4e+12", "log10_rate_constant_per_s": {"rev-vdW-DF2": [-9.7, -5.8, -3.0], "r²SCAN+rVV10": [-10.3, -6.3, -3.4], "optB88-vdW": [-10.2, -6.1, -3.3], "RPBE": [-11.4, -7.1, -4.2], "range": [1.7, 1.3, 1.2], "range_without_RPBE": [0.6, 0.5, 0.4]}}, "backward": {"rev-vdW-DF2_zero_point_change_to_the_top_eV": -0.1, "rev-vdW-DF2_prefactor_over_the_top_at_300_°C_per_s": "2.4e+12", "log10_rate_constant_per_s": {"rev-vdW-DF2": [-6.5, -3.2, -0.8], "r²SCAN+rVV10": [-8.5, -4.8, -2.2], "optB88-vdW": [-6.8, -3.4, -1.0], "RPBE": [-6.7, -3.3, -1.0], "range": [2.0, 1.6, 1.4], "range_without_RPBE": [2.0, 1.6, 1.4]}}, "from_the_gas": {"about": "Of an ideal gas that is trapped at every collision, and then either leaves or takes this step, on 15 sites a nm².", "collisions_per_site_and_s_at_10_Pa": [14000.0, 13000.0, 12000.0], "log10_chance_per_collision": {"rev-vdW-DF2": [-12.2, -10.7, -9.6], "r²SCAN+rVV10": [-10.6, -9.4, -8.5], "optB88-vdW": [-12.7, -11.1, -9.9], "RPBE": [-22.2, -18.9, -16.6], "range": [11.6, 9.5, 8.1], "range_without_RPBE": [2.1, 1.7, 1.4]}}}, "in_rev-vdW-DF2": {"apart": {"CH3NH2*": "N to 1 Pt", "CH3*": "C to 1 Pt", "NH2*": "N to 2 Pt"}, "along_the_path": {"before": {"eV_against_the_top_on_the_structures_mesh": -2.28, "parting_C1–N5_Å": 1.48, "bonded": "N to 1 Pt"}, "top": {"eV_against_the_top_on_the_structures_mesh": 0.0, "parting_C1–N5_Å": 2.14, "bonded": "C to 1 Pt; H to 1 Pt; N to 1 Pt"}, "after": {"eV_against_the_top_on_the_structures_mesh": -1.22, "parting_C1–N5_Å": 3.29, "bonded": "C to 1 Pt; N to 1 Pt"}}, "at_the_top": {"bonds_to_the_slab_Å": {"C1–Pt(s)": [2.13], "H3–Pt(s)": [1.93], "N5–Pt(s)": [1.99]}, "own_bonds_Å": {"C1–H2": 1.09, "C1–H3": 1.18, "C1–H4": 1.09, "N5–H6": 1.02, "N5–H7": 1.03}, "bader_charge_e": 0.07, "bader_charges_e": {"C1": -0.07, "H2": 0.06, "H3": 0.07, "H4": 0.06, "N5": -0.82, "H6": 0.38, "H7": 0.38}, "work_function_eV": {"clean": 5.95, "with_it": 5.06}, "d_band_centre_of_the_bonded_atoms_when_clean_eV": -2.18, "largest_move_of_a_slab_atom_Å": 0.18, "wavenumbers_cm-1": "663i 120 127 167 287 365 481 491 649 750 752 823 1160 1237 1361 1444 2134 3014 3117 3322 3445", "structure_Å": "C1 0.00 0.00 2.26; H2 0.92 0.24 2.81; H3 0.14 -1.11 1.89; H4 -0.92 -0.01 2.86; N5 -0.27 2.12 2.06; H6 -1.14 2.31 2.56; H7 0.53 2.53 2.54; Pt(s) -0.03 -0.30 0.15; Pt(s) -0.34 2.46 0.10"}}, "notes": ["No barrier was sought between the gas and its adsorbed state."], "run_times": ["a search for a fragment's poses with the learned potential PET-MAD (83 atoms): 194 s on 16 vCPUs (AMD EPYC).", "a search for a step's saddles with the learned potential PET-MAD (83 atoms): 1,269 s on 16 vCPUs (AMD EPYC).", "rev-vdW-DF2 search for a saddle and its ends in our DFT code, with the learned potential PET-MAD choosing the steps, 2 runs (83 atoms): 798 to 1,298 s each on 16 vCPUs (AMD EPYC, Intel Xeon).", "rev-vdW-DF2 relaxation of a slab in our DFT code (76 atoms): 85 s on 16 vCPUs (Intel Xeon).", "rev-vdW-DF2 single point on a slab in our DFT code, with a search for lower electronic states, 3 runs (76 to 83 atoms): 26 to 695 s each on 16 vCPUs (AMD EPYC, Intel Xeon).", "r²SCAN+rVV10 single point on a slab in our DFT code, with a search for lower electronic states, 2 runs (76 to 83 atoms): 201 to 469 s each on 16 vCPUs (AMD EPYC, Intel Xeon).", "optB88-vdW single point on a slab in our DFT code, with a search for lower electronic states, 2 runs (76 to 83 atoms): 106 to 125 s each on 16 vCPUs (AMD EPYC).", "RPBE single point on a slab in our DFT code, with a search for lower electronic states, 2 runs (76 to 83 atoms): 88 to 95 s each on 16 vCPUs (Intel Xeon).", "searches for saddles and their ends with a learned potential, and not DFT (83 atoms): 13 s on one shared H100.", "rev-vdW-DF2 force constants of an adsorbate by finite differences in our DFT code, 2 runs (83 atoms): 439 to 801 s each on 16 vCPUs (AMD EPYC)."]}